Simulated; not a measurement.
{"formula": "MgCo(OH)2Cl2", "space_group": "P3m1", "property": "electric field gradients and quadrupole couplings", "method": {"name": "r²SCAN+U+rVV10 (U = 2.3 eV on Co)", "program": "dft", "known_error": "In our tests on 74 crystals, none a known magnet or with a U, 83 quadrupole couplings lay typically 10% from the measured ones, but small ones can be far off, and in four salts with nearly degenerate d orbitals Fe's Mössbauer splittings were mostly 1.6 to 3 times too large."}, "notes": ["The gradients are for atoms at rest. Vzz is the tensor's principal value of largest size. A coupling is the size of eQVzz/h, for the isotope's tabulated quadrupole moment Q (Stone, IAEA, INDC(NDS)-0833, 2021). A site's number counts its element's sites in the structure's order.", "The gradients are those of the magnetic state, whose order, uneven filling of the orbitals or slight distortion can give a site a gradient or an asymmetry that the structure's symmetry forbids. Where it makes a site's atoms differ, the largest is given. An NQR line leaves out the hyperfine field of that order, which would split it.", "Our tests had no ²H. Where water or a CH₃, NH₃ or NH₄ group turns, a measured coupling is an average, and can be far smaller.", "The remaining notes are on the crystal's structure and ground state.", "In our tests on oxides, the gap in r²SCAN with a U missed measured ones by 0.5 eV on average, and was about as often too wide as too narrow.", "r²SCAN+U+rVV10 can choose the wrong magnetic order, or give one to a crystal that really has none."], "caution": "The crystal's structure or ground state is in some doubt; see the notes after the results.", "values": {"sites": {"Mg": {"Vzz_1e21_V_per_m2": 1.29, "asymmetry": 0.0, "isotope": "25Mg", "quadrupole_coupling_size_MHz": 6.2, "highest_NQR_line_MHz": 1.86}, "Co": {"Vzz_1e21_V_per_m2": 8.36, "asymmetry": 0.0, "isotope": "59Co", "quadrupole_coupling_size_MHz": 84.9, "highest_NQR_line_MHz": 18.2}, "O1": {"Vzz_1e21_V_per_m2": 10.8, "asymmetry": 0.0, "isotope": "17O", "quadrupole_coupling_size_MHz": 6.68, "highest_NQR_line_MHz": 2.0}, "O2": {"Vzz_1e21_V_per_m2": 9.56, "asymmetry": 0.0, "isotope": "17O", "quadrupole_coupling_size_MHz": 5.92, "highest_NQR_line_MHz": 1.78}, "H1": {"Vzz_1e21_V_per_m2": 4.14, "asymmetry": 0.0, "isotope": "2H", "quadrupole_coupling_size_MHz": 0.286, "highest_NQR_line_MHz": 0.214}, "H2": {"Vzz_1e21_V_per_m2": 4.08, "asymmetry": 0.0, "isotope": "2H", "quadrupole_coupling_size_MHz": 0.282, "highest_NQR_line_MHz": 0.212}, "Cl1": {"Vzz_1e21_V_per_m2": 3.65, "asymmetry": 0.0, "Vzz_axis": "along c", "isotope": "35Cl", "quadrupole_coupling_size_MHz": 7.21, "highest_NQR_line_MHz": 3.61}, "Cl2": {"Vzz_1e21_V_per_m2": 3.3, "asymmetry": 0.0, "Vzz_axis": "along c", "isotope": "35Cl", "quadrupole_coupling_size_MHz": 6.53, "highest_NQR_line_MHz": 3.26}}}, "structure": {"cell": {"a": 3.365, "c": 10.165}, "sites": [["Mg", "1a", 0, 0, 0], ["Co", "1b", "1/3", "2/3", 0.4989], ["O", "1c", "2/3", "1/3", 0.0754], ["O", "1c", "2/3", "1/3", 0.574], ["H", "1c", "2/3", "1/3", 0.1707], ["H", "1c", "2/3", "1/3", 0.6694], ["Cl", "1a", 0, 0, 0.3428], ["Cl", "1b", "1/3", "2/3", 0.8386]], "relaxed_in": "r²SCAN+U+rVV10 (U = 2.3 eV on Co)", "starting_structure": "a calculated one from the Open Quantum Materials Database"}, "ground_state": {"method": "r²SCAN+U+rVV10", "program": "dft", "energy_above_hull_meV_per_atom": 30, "magnetic_order": "ferromagnetic", "kind_of_order_is_decided_in_this_method": false}, "notes_on_the_results": {"notes": ["By Löwdin's projections, Cl1's p orbital along the axis of Vzz holds 1.86 electrons, and the two across it 1.89 each on average; Cl2's p orbital along the axis of Vzz holds 1.90 electrons, and the two across it 1.92 each on average. These counts move charge from anions to cations, so they compare only between sites with like neighbours, and to about 0.03 electron. In our tests an imbalance of under 0.2 electron followed the gradient poorly.", "The remaining notes are on the crystal's structure and ground state.", "The magnetic order is undecided, since the lowest states are too close to rank with confidence.", "The electrons with a U may settle in several states, and this is the lowest that a search found in this cell."]}, "run_times": {"this_property": ["r²SCAN+U+rVV10 single point with electric field gradients (8 atoms, 484 k-points, spin-polarised): 18 s on 4 vCPUs (AMD EPYC).", "r²SCAN+U+rVV10 single point (8 atoms, 484 k-points, spin-polarised): 19 s on 4 vCPUs (AMD EPYC).", "Together these used 2.5 vCPU-minutes."]}}